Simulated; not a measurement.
{"formula": "Sc2AuZn", "space_group": "Fm-3m", "property": "optical response and colour of a metal", "method": {"name": "r²SCAN", "program": "dft", "known_error": "In our tests on 21 metals, its reflectance near 633 nm missed the measured one by 4 percentage points in the median, but by 19 to 28 in copper, TiN and AuAl₂, and in an earlier test by 38 in VN."}, "notes": ["The spectrum is that of independent particles, without local fields or spin–orbit coupling. The free electrons' damping isn't calculated, but taken as 0.1 eV. The transitions between bands are smeared by 0.1 eV, and their lifetimes, which would smooth peaks and dips, are left out.", "A reflectance is a flat surface's at normal incidence, and the colour is that of its mirror reflection in daylight. They and ε are means over polarisations. The film is free-standing and has that mean ε, and the sunlight is AM1.5G. The sphere is far smaller than the wavelength, and a value for a range is a mean over photon energy.", "r²SCAN puts the filled d bands of Au too high, so any transitions from them begin too low, in a true metal by some tenths of an eV.", "The lowest plasmon is taken as the first energy at which ε₁ rises through zero with an ε₂ under 2, or under 5 if that zero is sharp. The strongest peak of energy loss can lie far higher. Over 8 eV ε₁ often grazes zero, so the plasmon can be many eV wide, and another zero could have counted. Its energy hasn't been tested against measurement."], "structure": {"cell": {"a": 6.718}, "sites": [["Sc", "8c", 0.25, 0.25, 0.25], ["Au", "4a", 0, 0, 0], ["Zn", "4b", 0.5, 0.5, 0.5]], "relaxed_in": "r²SCAN", "starting_structure": "a calculated one from the Materials Project"}, "values": {"unscreened_plasma_energy_of_free_electrons_eV": 4.79, "lowest_plasmon_eV": 12.72, "interband_onset_eV": null, "reflectance_percent": {"450 nm": 40, "550 nm": 36, "633 nm": 39, "650 nm": 40}, "permittivity_at_633_nm": {"ε1": 1.3, "ε2": 9.9}, "interband_ε2": {"0.5 eV": 63, "0.75 eV": 17, "1 eV": 9.0, "1.25 eV": 9.4, "1.5 eV": 8.6, "2 eV": 9.5, "3 eV": 9.7, "5 eV": 7.0}, "colour_CIELAB": {"L*": 67, "a*": 4, "b*": -2, "C*": 4}, "sunlight_absorbed_by_an_opaque_piece_percent": 47, "daylight_through_a_10_nm_film_percent": 43, "absorption_of_a_small_sphere_in_water_um2_per_um3": {"400 to 700 nm": 19, "700 to 1350 nm": 12}, "mean_interband_ε2_from_800_to_2500_nm": 16}, "ground_state": {"method": "r²SCAN", "program": "dft", "energy_above_hull_meV_per_atom": 16, "magnetic_order": "none"}, "notes_on_the_results": {"notes": ["The mean ε₁ first rises through zero at 1.71 eV, but with an ε₂ of 9.1 that is too damped to count as a plasmon. The lowest zero that is sharp, or has little loss, is the plasmon at 12.72 eV.", "Up to 8 eV, the mean ε₂ of the transitions between bands has local peaks of 11 at 2.7 eV and 13 at 5.7 eV. It is already over 1 at 0.3 eV, the lowest energy that is looked at, so no onset is given. A clear window, in which it stays under 1 just above the plasmon, is looked for only where the plasmon lies under 5 eV.", "Between 0.5 and 5 eV, a small sphere of it in water absorbs with its most prominent peak at 4.56 eV, where its cross-section for each volume is 57 μm² per μm³ and ε is −0.12 + 6.9i. The sphere's plasmon needs ε₁ near −3.5 and a small ε₂.", "The remaining notes are on the crystal's structure and ground state.", "The crystal lies 16 meV per atom above another structure of this formula, one from OQMD in space group P4/mmm."]}, "run_times": {"this_property": ["r²SCAN single point with independent-particle optics (4 atoms, 9×9×9 k-mesh, 60 bands, k·p interpolation between the k-points): 29 s on 4 vCPUs (Intel Xeon)."]}}